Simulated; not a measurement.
{"formula": "Cu2Ga2TeSe3", "space_group": "C2", "property": "Seebeck coefficient against doping and temperature", "of": {"carriers": "electrons"}, "method": {"name": "Boltzmann equation at a constant relaxation time, on r²SCAN's bands with spin–orbit coupling", "program": "The DFT code and BoltzTraP2 26.3.1", "known_error": "In our tests on 18 doped crystals with gaps under 1 eV in r²SCAN, it missed 76 measured coefficients by 24 μV/K in the median, and nine in ten by under 100."}, "notes": ["BoltzTraP2 interpolated the bands from 346 k-points that symmetry leaves distinct, and misses further points near the edges by about 3 meV.", "The undoped values hang on the gap, and the coefficient above all on the assumption that electrons and holes have the same relaxation time. At 300 and 600 K they hold only for a perfect crystal, since a real one's defects can outnumber so few carriers. At 300 K the coefficient can be tens of μV/K off, since the sums count no state over 18 kT from the Fermi level.", "Each mass is that of one parabolic band with as many electrons and the same conductivity or Seebeck coefficient. Those are of the electrons alone, and count the undoped crystal's own among them.", "The values without an axis are for grains of all orientations side by side. In so low a symmetry the axes are the conductivity's principal ones, which are found anew at each doping and temperature.", "While one sign of carrier conducts, the coefficient depends on how the relaxation time changes with energy, and not on its length. The second set of values has scattering in proportion to the density of states, which in doped crystals missed measurements by more, nearly always falling short, and sometimes had the wrong sign.", "Doping only moves the Fermi level in the static crystal's bands, which is crude at 10²¹ per cm³. Phonon drag and polarons are left out, and whether the crystal can be so doped or so heated isn't calculated.", "The remaining notes are on the crystal's structure and ground state.", "r²SCAN puts Cu's and Ag's filled d levels too high, so such a compound's gap is typically 0.6 to 1.1 eV too narrow, and can close."], "caution": "Some of these results are doubtful; see the notes after them.", "values": {"net_doping_per_cm3": [1e+18, 1e+19, 1e+20, 1e+21], "seebeck_coefficient_microvolt_per_K": {"300 K": [-180, -60, null, null], "600 K": [-271, -115, -55, null], "900 K": [-257, -166, -93, null]}, "seebeck_coefficient_with_scattering_by_density_of_states_microvolt_per_K": {"300 K": [-126, -20, null, null], "600 K": [-204, -52, 21, null], "900 K": [-225, -86, 17, null]}, "seebeck_coefficient_by_axis_microvolt_per_K": {"best conducting": {"300 K": [-180, -59, null, null], "600 K": [-271, -115, -56, null], "900 K": [-258, -166, -95, null]}, "second": {"300 K": [-179, -60, null, null], "600 K": [-271, -116, -56, null], "900 K": [-258, -167, -96, null]}, "third": {"300 K": [-180, -60, null, null], "600 K": [-272, -115, -53, null], "900 K": [-255, -166, -89, null]}}, "conductivity_over_relaxation_time_1e18_per_ohm_m_s": {"300 K": [0.3, 2.3, null, null], "600 K": [0.26, 2.1, 11, null], "900 K": [0.34, 1.9, 11, null]}, "conductivity_over_relaxation_time_by_axis_1e18_per_ohm_m_s": {"best conducting": {"300 K": [0.32, 2.4, null, null], "600 K": [0.28, 2.3, 12, null], "900 K": [0.36, 2.0, 11, null]}, "second": {"300 K": [0.31, 2.3, null, null], "600 K": [0.26, 2.2, 12, null], "900 K": [0.34, 1.9, 11, null]}, "third": {"300 K": [0.28, 2.2, null, null], "600 K": [0.24, 2.0, 10, null], "900 K": [0.32, 1.8, 9.8, null]}}, "undoped_seebeck_coefficient_microvolt_per_K": {"300 K": -657, "600 K": -332, "900 K": -217}, "undoped_seebeck_coefficient_with_scattering_by_density_of_states_microvolt_per_K": {"300 K": -860, "600 K": -419, "900 K": -267}, "undoped_seebeck_coefficient_by_axis_microvolt_per_K": {"best conducting": {"300 K": -613, "600 K": -332, "900 K": -219}, "second": {"300 K": -683, "600 K": -335, "900 K": -219}, "third": {"300 K": -682, "600 K": -329, "900 K": -212}}, "undoped_conductivity_over_relaxation_time_1e18_per_ohm_m_s": {"300 K": 4.7e-05, "600 K": 0.022, "900 K": 0.22}, "undoped_conductivity_over_relaxation_time_by_axis_1e18_per_ohm_m_s": {"best conducting": {"300 K": 5.1e-05, "600 K": 0.023, "900 K": 0.23}, "second": {"300 K": 4.7e-05, "600 K": 0.022, "900 K": 0.22}, "third": {"300 K": 4.4e-05, "600 K": 0.021, "900 K": 0.21}}, "undoped_carriers_of_each_sign_per_cm3": {"300 K": 130000000000000.0, "600 K": 7.3e+16, "900 K": 8.8e+17}, "fermi_level_above_the_conduction_band_bottom_eV": {"300 K": [0.03, 0.17, null, null], "600 K": [-0.02, 0.15, 0.5, null], "900 K": [-0.07, 0.11, 0.46, null]}, "conductivity_mass_in_electron_masses": {"300 K": [0.093, 0.12, null, null], "600 K": [0.11, 0.13, 0.25, null], "900 K": [0.13, 0.15, 0.26, null]}, "seebeck_mass_in_electron_masses": {"300 K": [0.08, 0.094, null, null], "600 K": [0.088, 0.099, 0.2, null], "900 K": [0.1, 0.11, 0.24, null]}, "highest_power_factor_over_relaxation_time_1e10_W_per_m_K2_s": {"300 K": 1.0, "600 K": 3.5, "900 K": 11}, "doping_at_that_power_factor_per_cm3": {"300 K": 2e+18, "600 K": 1e+20, "900 K": 1e+20}, "seebeck_coefficient_at_that_power_factor_microvolt_per_K": {"300 K": -136, "600 K": -55, "900 K": -95}, "with_a_coefficient_of_at_least_100_microvolt_per_K": {"highest_power_factor_over_relaxation_time_1e10_W_per_m_K2_s": {"600 K": 2.9, "900 K": 6.5}, "doping_at_that_power_factor_per_cm3": {"600 K": 8e+18, "900 K": 5e+19}, "seebeck_coefficient_at_that_power_factor_microvolt_per_K": {"600 K": -130, "900 K": -101}}, "gap_of_these_bands_eV": 0.51}, "structure": {"cell": {"a": 12.648, "b": 5.708, "c": 5.725, "beta": 116.41}, "sites": [["Cu", "4c", 0.1316, 0, 0.8688], ["Ga", "4c", 0.1282, 0.5232, 0.388], ["Te", "2a", 0, 0.2506, 0], ["Se", "2b", 0, 0.7701, 0.5], ["Se", "4c", 0.2498, 0.2641, 0.7513]], "relaxed_in": "r²SCAN", "starting_structure": "a calculated one from the Open Quantum Materials Database"}, "ground_state": {"method": "r²SCAN", "program": "dft", "energy_above_hull_meV_per_atom": 14, "magnetic_order": "none"}, "notes_on_the_results": {"notes": ["The undoped crystal's own electrons and holes change the coefficient by 10 μV/K or more up to 10¹⁸ per cm³ at 900 K, and the second set's often at heavier doping and lower temperature too. Those values hang on the gap, and on giving electrons and holes the same relaxation time. r²SCAN usually makes a gap too narrow. HSE06 gives these bands a gap of 1.22 eV.", "The bands have a gap of 0.51 eV, against a gap of 0.57 eV without spin–orbit coupling.", "Within 0.3 eV of their bottom, the conduction bands have minima at Γ (one valley).", "A null Seebeck coefficient at one doping is where the Fermi level would lie over 0.5 eV beyond the gap, which wasn't calculated.", "The highest power factor is sought among the dopings of 10¹⁷ to 10²¹ per cm³ that give the coefficient the carriers' own sign, and leave the Fermi level within 0.5 eV of the gap. At 600 and 900 K it is still rising at one of those limits. At 600 and 900 K its coefficient is under 100 μV/K in size, so the carriers' own conduction of heat would leave a poor thermoelectric."]}, "run_times": {"this_property": ["r²SCAN+SOC single point with band energies, 4 runs (8 atoms, 96 k-points): from 23 s (bands at 58 k-points) to 62 s (bands at 133 k-points) on 16 vCPUs (AMD EPYC), summing to 3.1 min.", "BoltzTraP2, band interpolation and Boltzmann transport (8 atoms, 12 bands, 346 irreducible k-points): 25 s on 4 vCPUs (Intel Xeon).", "BoltzTraP2, band interpolation and search for valleys (8 atoms, 12 bands, 346 irreducible k-points): 21 s on 4 vCPUs (Intel Xeon).", "Together these used 53 vCPU-minutes."]}}